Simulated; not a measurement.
{"formula": "PbSe", "space_group": "Fm-3m", "property": "point defect", "of": {"defect": "N on Se's site"}, "method": {"name": "r²SCAN+rVV10 supercell at one k-point, searched from several starting structures in PBEsol, corrected for its size, and set against HSE06's band edges", "program": "VASP 6.6.1, with our DFT code for the band edges and the permittivity, and pydefect 0.10.1 for the correction", "known_error": "Twenty-four acceptors' levels were 0.26 eV from measured ones on average, and mostly too deep; formation energies were 0.5 eV off for Schottky and Frenkel pairs, nearly all in halides, and a like calculation of neutral oxygen vacancies was 0.8 eV off."}, "notes": ["Charges from +3 to −1 were calculated, in a supercell of 54 atoms whose images lie 13.0 Å apart. There, at one mean-value k-point, away from Γ, VASP relaxed 22 defect structures with PBEsol, and then, with r²SCAN+rVV10, the best at each charge that the defect held. A relaxation stops, often at its first step in the second functional, once it is predicted to gain under 4 meV more in the first or 8 meV in the second, and that gain is counted. One that runs out of steps may have up to 50 meV left. The size correction (after Kumagai and Oba) uses a static permittivity of over 200.", "N₂ is taken as no richer than at 1000 K and 1 bar, and all else is at 0 K.", "Only the nearest neighbours are listed, so longer bonds may be left out.", "The remaining notes are on the crystal's structure and ground state.", "Without spin–orbit coupling, the gap in r²SCAN+rVV10 of a compound of Pb, Bi or Po can be far wider than the real one, as it is in PbTe and Bi₂Te₃.", "With spin–orbit coupling a gap in r²SCAN+rVV10 is usually too narrow, so it needn't be nearer the real one than the gap without."], "caution": "Some of these results are doubtful; see the notes after them.", "structure": {"cell": {"a": 6.14}, "sites": [["Pb", "4a", 0, 0, 0], ["Se", "4b", 0.5, 0.5, 0.5]], "relaxed_in": "r²SCAN+rVV10", "starting_structure": "a calculated one from the Materials Project"}, "values": {"host_band_gap_eV": 0.72, "stable_charges": [0, -1], "transition_levels": [{"charges": "0/-1", "above_valence_band_eV": 0.0, "below_conduction_band_eV": 0.72, "kind": "shallow acceptor"}], "formation_energy_with_fermi_level_at_valence_band_top_eV": {"0": 3.18, "-1": 3.19}, "formation_energy_with_fermi_level_in_mid_gap_eV": 2.82, "growth_for_these_energies": {"favours_the_defect": "most", "chemical_potentials_from_elements_at_0_K_eV": {"N": -1.03, "Se": -1.34}, "in_equilibrium_with": ["N₂ gas at 1000 K and 1 bar", "elemental Pb"]}}, "ground_state": {"method": "r²SCAN+rVV10", "program": "our DFT code", "energy_above_hull_meV_per_atom": 0, "magnetic_order": "none"}, "notes_on_the_results": {"notes": ["Aligned by the mean electrostatic potential, HSE06's valence-band top lies 0.11 eV below r²SCAN+rVV10's, and its conduction-band bottom 0.04 eV above r²SCAN+rVV10's, whose gap is 0.57 eV with the supercell's settings. Spin–orbit coupling is left out, and may narrow that gap by up to about 1 eV. Unless it is said below, a deep level stays put while those edges move, so its depth changes by that edge's shift.", "The level (0/−1) is shallow: no deeper state of its hole was found by a search that began in PBEsol, and a hydrogen-like model with a calculated band mass of 0.15 free-electron masses binds it by under 0.01 eV.", "At a charge of −1, it has 4 Pb at 2.33 to 3.25 Å, where Se had 6 Pb at 3.07 Å (of which 2 Pb are now 3.29 Å away), and lies 0.4 Å off the site.", "With the Fermi level at the valence-band top, the formation energy is 4.50 eV at a charge of +3, 4.28 eV at +2 and 4.08 eV at +1. By these runs those charges are never stable, and in a larger cell the defect may not keep them.", "The remaining notes are on the crystal's structure and ground state.", "The crystal's relaxation began in space group Pnma with 8 atoms in the primitive cell, and ended within 0.03 Å of the higher symmetry of space group Fm-3m.", "An estimate puts this formula's other structure higher. It rests on a stored DFT result in our DFT code's r²SCAN+rVV10."]}, "run_times": {"this_property": ["Our DFT code, r²SCAN single point, 2 runs (2 atoms): 3 s (6×6×6 k-mesh) and 4 s (9×9×9 k-mesh) on 4 vCPUs (AMD EPYC).", "Our DFT code, r²SCAN single point with band energies, 3 runs (2 atoms, 7×7×7 k-mesh): from 3 s (bands at 73 k-points) to 4 s (bands at 4 k-points) on 4 vCPUs (AMD EPYC), summing to 10 s.", "Our DFT code, HSE06 single point (2 atoms, 6×6×6 k-mesh): 6 s on 16 vCPUs (AMD EPYC).", "Our DFT code, r²SCAN DFPT Γ-point phonons, permittivity and Born charges with their ground state (2 atoms, 9×9×9 k-mesh, further k-points of its own for the field's response): 20 s on 4 vCPUs (AMD EPYC).", "Our DFT code, r²SCAN DFPT Γ-point phonons with their ground state (2 atoms, 14×14×14 k-mesh): 7 s on 16 vCPUs (AMD EPYC).", "pydefect, finite-size charge corrections, 23 runs: 2 to 3 s each on 4 vCPUs (AMD EPYC), summing to 50 s.", "Its runs, timed or not, include those on the perfect crystal, and any on an element, but not those behind its hull of competing phases."]}}